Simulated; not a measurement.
{"formula": "Mg3(PO4)2", "space_group": "P2_1/c", "property": "relaxed structure and ground state", "method": {"name": "BLYP", "program": "dft", "in_general": "The crystal is relaxed with density functional theory in a plane-wave PAW code, using BLYP, a GGA functional, with spin. DFT starts from a learned potential's guess (PET-MAD or PET-OMat) where that lies near the starting structure, and from the starting structure too where the guess goes far. A few collinear magnetic orders are tried wherever a moment survives, and the relaxation keeps the starting symmetry unless such an order lowers it. All this is at 0 K, for perfectly ordered crystals, without zero-point energy, spin–orbit coupling, a Hubbard U or long-range dispersion forces."}, "values": {"volume_Å3_per_atom": 12.93, "density_g_per_cm3": 2.6, "formation_energy_eV_per_atom": -2.722, "band_gap_eV": 5.09, "least_direct_gap_eV": 5.11, "magnetic_order": "none"}, "structure": {"cell": {"a": 5.139, "b": 8.396, "c": 8.995, "beta": 119.97}, "sites": [["Mg", "2a", 0, 0, 0], ["Mg", "4e", 0.0209, 0.1438, 0.6086], ["P", "4e", 0.3268, 0.6947, 0.2961], ["O", "4e", 0.1719, 0.6384, 0.7354], ["O", "4e", 0.1876, 0.5762, 0.1417], ["O", "4e", 0.2463, 0.6445, 0.4346], ["O", "4e", 0.3289, 0.1993, 0.1288]], "relaxed_in": "BLYP", "starting_structure": "a measured one from the Crystallography Open Database", "before_relaxation": {"space_group": "P2_1/c", "cell": {"a": 5.071, "b": 8.282, "c": 8.832, "beta": 120.93}, "sites": [["Mg", "2a", 0, 0, 0], ["Mg", "4e", 0.0175, 0.1432, 0.6095], ["P", "4e", 0.3359, 0.6946, 0.3004], ["O", "4e", 0.1878, 0.6371, 0.7408], ["O", "4e", 0.1914, 0.5759, 0.1455], ["O", "4e", 0.2599, 0.6446, 0.4411], ["O", "4e", 0.3226, 0.1995, 0.1262]]}}, "measured": ["Measured at 296 K: a = 5.071 Å, b = 8.282 Å, c = 8.832 Å and β = 120.93° (Hong et al., Acta Crystallographica C, 2010; COD 2017953). The relaxed volume is 5.7% larger. In the measured cell, the relaxed fractional coordinates put every atom within 0.07 Å of its measured place."], "notes_on_the_results": {"notes": ["Relaxed Mg₃(PO₄)₂: space group P2_1/c, 26 atoms in the primitive cell, 12.93 Å³ per atom, 2.60 g/cm³", "Neighbours: Mg1 has 6 O (2 at 2.04, 2 at 2.18 and 2 at 2.25 Å) [MgO₆ octahedron, uneven bonds, angles 80 to 100°]. Mg2 has 5 O at 2.00 to 2.16 Å. P has 4 O (2 at 1.55, 1 at 1.56 and 1 at 1.57 Å). O1, O2 and O3 have 1 P at 1.55 to 1.57 Å and 2 Mg at 2.00 to 2.18 Å. O4 has 1 P at 1.55 Å and 2 Mg at 2.00 and 2.25 Å. The shortest Mg–Mg distance is 3.05 Å.", "Formation energy: −2.722 eV per atom, from hcp Mg (space group P6_3/mmc), black P (space group Cmce; measured enthalpies usually start from red P or else from white P, which lies higher) and O₂ molecules.", "Magnetism: no moments survive from a start with parallel spins.", "Band gap (BLYP): 5.09 eV, indirect, from a point near k = (0.01, 0, 0.31) to Γ. At their nearest, the two edges' k-points lie 0.25 Å⁻¹ apart. The least direct gap is 5.11 eV, at Γ. Here k is in the reciprocal axes of the conventional cell."]}, "run_times": {"this_calculation": ["BLYP single point (26 atoms, 36 k-points, spin-polarised): 22 s on 4 vCPUs (AMD EPYC).", "BLYP single point (26 atoms, 120 k-points): 5 s on 16 vCPUs (AMD EPYC).", "BLYP relaxation (26 atoms, 36 k-points, 6 steps): 6 s on 16 vCPUs (AMD EPYC).", "BLYP single point with band energies (26 atoms, 36 k-points, bands at 86 k-points): 6 s on 16 vCPUs (AMD EPYC).", "BLYP single point with band energies, 2 runs (26 atoms, 36 k-points): 7 s (bands at 10 k-points) and 11 s (bands at 31 k-points) on 4 vCPUs (AMD EPYC).", "Together these used 7.2 vCPU-minutes."]}}